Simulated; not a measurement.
{"formula": "NaAlO2", "space_group": "Pna2_1", "property": "shifts of the vibrations at Γ with pressure", "method": {"name": "harmonic modes at Γ, from force constants by perturbation theory in r²SCAN, in cells with 2% less and more volume, with the shape and atoms relaxed", "program": "The DFT code, with our own scripts for the modes and their slopes", "known_error": "In our tests on 14 insulators without moments, half of 62 measured slopes, all under 10 cm⁻¹ per GPa, were met within 0.4, and nine in ten within 1.1."}, "notes": ["A Grüneisen parameter is −d ln ν/d ln V, and a slope is that times the frequency over the bulk modulus, both at zero pressure and 0 K.", "In our tests, two codes' Grüneisen parameters differed by up to 0.15 for lines above 170 cm⁻¹, and mostly by up to 0.4 for those from 90 to 150, and none under 90 was compared. For a line near 90 cm⁻¹ that pressure softens fast, they were −5.9 and −4.4.", "Polar modes are taken at their transverse frequencies.", "The remaining notes are on the crystal's structure and ground state.", "The gap in r²SCAN is typically 20 to 30% too narrow, by our tests."], "structure": {"cell": {"a": 5.388, "b": 7.007, "c": 5.202}, "sites": [["Na", "4a", 0.0674, 0.1227, 0], ["Al", "4a", 0.0621, 0.6259, 0.0174], ["O", "4a", 0.0333, 0.5785, 0.3487], ["O", "4a", 0.1229, 0.1728, 0.4454]], "relaxed_in": "r²SCAN", "starting_structure": "a calculated one from the Materials Project"}, "values": {"highest_mode_slope_cm-1_per_GPa": 5.4, "highest_mode_gruneisen_parameter": 0.53, "least_gruneisen_parameter_of_modes_from_50_cm-1": 0.1, "modes": [{"frequency_cm-1": 128, "symmetry": "A2", "allowed_in": "Raman", "gruneisen_parameter": 0.5, "slope_cm-1_per_GPa": 0.8, "kinetic_energy_and_motion": "O 48%, Na 33%, Al 19%"}, {"frequency_cm-1": 139, "symmetry": "A1", "allowed_in": "Raman and infrared", "gruneisen_parameter": 0.1, "slope_cm-1_per_GPa": 0.2, "kinetic_energy_and_motion": "Na 68%, O 23%"}, {"frequency_cm-1": 145, "symmetry": "B1", "allowed_in": "Raman and infrared", "gruneisen_parameter": 0.3, "slope_cm-1_per_GPa": 0.6, "kinetic_energy_and_motion": "Na 45%, O 43%"}, {"frequency_cm-1": 159, "symmetry": "A2", "allowed_in": "Raman", "gruneisen_parameter": 2.4, "slope_cm-1_per_GPa": 4.3, "kinetic_energy_and_motion": "Na 97%"}, {"frequency_cm-1": 186, "symmetry": "A1", "allowed_in": "Raman and infrared", "gruneisen_parameter": 0.64, "slope_cm-1_per_GPa": 1.4, "kinetic_energy_and_motion": "O 43%, Na 42%, Al 15%"}, {"frequency_cm-1": 191, "symmetry": "A2", "allowed_in": "Raman", "gruneisen_parameter": 0.35, "slope_cm-1_per_GPa": 0.8, "kinetic_energy_and_motion": "O 58%, Na 34%"}, {"frequency_cm-1": 191, "symmetry": "B1", "allowed_in": "Raman and infrared", "gruneisen_parameter": 1.53, "slope_cm-1_per_GPa": 3.4, "kinetic_energy_and_motion": "Na 85%"}, {"frequency_cm-1": 198, "symmetry": "B2", "allowed_in": "Raman and infrared", "gruneisen_parameter": 0.4, "slope_cm-1_per_GPa": 0.9, "kinetic_energy_and_motion": "Na 72%, O 18%"}, {"frequency_cm-1": 200, "symmetry": "B2", "allowed_in": "Raman and infrared", "gruneisen_parameter": 2.59, "slope_cm-1_per_GPa": 6.0, "kinetic_energy_and_motion": "Na 95%"}, {"frequency_cm-1": 202, "symmetry": "A1", "allowed_in": "Raman and infrared", "gruneisen_parameter": 2.86, "slope_cm-1_per_GPa": 6.7, "kinetic_energy_and_motion": "Na 72%, O 18%"}, {"frequency_cm-1": 222, "symmetry": "B1", "allowed_in": "Raman and infrared", "gruneisen_parameter": 1.54, "slope_cm-1_per_GPa": 3.9, "kinetic_energy_and_motion": "Na 73%"}, {"frequency_cm-1": 233, "symmetry": "A2", "allowed_in": "Raman", "gruneisen_parameter": 1.28, "slope_cm-1_per_GPa": 3.5, "kinetic_energy_and_motion": "Na 63%, O 24%"}, {"frequency_cm-1": 248, "symmetry": "A1", "allowed_in": "Raman and infrared", "gruneisen_parameter": 2.13, "slope_cm-1_per_GPa": 6.1, "kinetic_energy_and_motion": "Na 63%, Al 22%, O 15%"}, {"frequency_cm-1": 251, "symmetry": "B2", "allowed_in": "Raman and infrared", "gruneisen_parameter": 1.76, "slope_cm-1_per_GPa": 5.1, "kinetic_energy_and_motion": "Na 51%, O 38%"}, {"frequency_cm-1": 251, "symmetry": "A2", "allowed_in": "Raman", "gruneisen_parameter": 1.95, "slope_cm-1_per_GPa": 5.7, "kinetic_energy_and_motion": "Na 45%, O 32%, Al 23%"}, {"frequency_cm-1": 267, "symmetry": "B2", "allowed_in": "Raman and infrared", "gruneisen_parameter": 2.03, "slope_cm-1_per_GPa": 6.3, "kinetic_energy_and_motion": "O 47%, Na 44%"}, {"frequency_cm-1": 268, "symmetry": "B1", "allowed_in": "Raman and infrared", "gruneisen_parameter": 1.54, "slope_cm-1_per_GPa": 4.8, "kinetic_energy_and_motion": "O 75%, Al 15%"}, {"frequency_cm-1": 290, "symmetry": "B1", "allowed_in": "Raman and infrared", "gruneisen_parameter": 2.58, "slope_cm-1_per_GPa": 8.6, "kinetic_energy_and_motion": "Na 51%, O 38%"}, {"frequency_cm-1": 293, "symmetry": "A2", "allowed_in": "Raman", "gruneisen_parameter": 1.54, "slope_cm-1_per_GPa": 5.2, "kinetic_energy_and_motion": "O 46%, Al 34%, Na 20%"}, {"frequency_cm-1": 299, "symmetry": "A1", "allowed_in": "Raman and infrared", "gruneisen_parameter": 1.17, "slope_cm-1_per_GPa": 4.0, "kinetic_energy_and_motion": "O 79%, Na 21%"}, {"frequency_cm-1": 326, "symmetry": "B2", "allowed_in": "Raman and infrared", "gruneisen_parameter": 0.87, "slope_cm-1_per_GPa": 3.3, "kinetic_energy_and_motion": "O 87%"}, {"frequency_cm-1": 336, "symmetry": "A1", "allowed_in": "Raman and infrared", "gruneisen_parameter": 1.05, "slope_cm-1_per_GPa": 4.1, "kinetic_energy_and_motion": "O 64%, Al 29%"}, {"frequency_cm-1": 369, "symmetry": "A2", "allowed_in": "Raman", "gruneisen_parameter": 0.68, "slope_cm-1_per_GPa": 2.9, "kinetic_energy_and_motion": "O 93%"}, {"frequency_cm-1": 373, "symmetry": "B1", "allowed_in": "Raman and infrared", "gruneisen_parameter": 0.85, "slope_cm-1_per_GPa": 3.6, "kinetic_energy_and_motion": "O 66%, Al 29%"}, {"frequency_cm-1": 417, "symmetry": "B2", "allowed_in": "Raman and infrared", "gruneisen_parameter": 0.44, "slope_cm-1_per_GPa": 2.1, "kinetic_energy_and_motion": "O 59%, Al 40%"}, {"frequency_cm-1": 420, "symmetry": "A1", "allowed_in": "Raman and infrared", "gruneisen_parameter": 0.32, "slope_cm-1_per_GPa": 1.5, "kinetic_energy_and_motion": "O 52%, Al 47%"}, {"frequency_cm-1": 435, "symmetry": "A1", "allowed_in": "Raman and infrared", "gruneisen_parameter": 1.21, "slope_cm-1_per_GPa": 6.1, "kinetic_energy_and_motion": "O 92%"}, {"frequency_cm-1": 440, "symmetry": "A2", "allowed_in": "Raman", "gruneisen_parameter": 0.59, "slope_cm-1_per_GPa": 3.0, "kinetic_energy_and_motion": "O 61%, Al 36%"}, {"frequency_cm-1": 450, "symmetry": "B1", "allowed_in": "Raman and infrared", "gruneisen_parameter": 0.48, "slope_cm-1_per_GPa": 2.5, "kinetic_energy_and_motion": "O 70%, Al 28%"}, {"frequency_cm-1": 456, "symmetry": "B2", "allowed_in": "Raman and infrared", "gruneisen_parameter": 0.54, "slope_cm-1_per_GPa": 2.9, "kinetic_energy_and_motion": "O 75%, Al 22%"}, {"frequency_cm-1": 513, "symmetry": "A2", "allowed_in": "Raman", "gruneisen_parameter": 0.77, "slope_cm-1_per_GPa": 4.6, "kinetic_energy_and_motion": "Al 51%, O 49%"}, {"frequency_cm-1": 553, "symmetry": "B1", "allowed_in": "Raman and infrared", "gruneisen_parameter": 0.71, "slope_cm-1_per_GPa": 4.6, "kinetic_energy_and_motion": "O 61%, Al 38%"}, {"frequency_cm-1": 619, "symmetry": "A1", "allowed_in": "Raman and infrared", "gruneisen_parameter": 0.89, "slope_cm-1_per_GPa": 6.3, "kinetic_energy_and_motion": "Al 72%, O 28%; stretches Al–O"}, {"frequency_cm-1": 622, "symmetry": "B2", "allowed_in": "Raman and infrared", "gruneisen_parameter": 0.74, "slope_cm-1_per_GPa": 5.3, "kinetic_energy_and_motion": "Al 70%, O 30%; stretches Al–O"}, {"frequency_cm-1": 637, "symmetry": "B2", "allowed_in": "Raman and infrared", "gruneisen_parameter": 0.83, "slope_cm-1_per_GPa": 6.1, "kinetic_energy_and_motion": "Al 69%, O 31%; stretches Al–O"}, {"frequency_cm-1": 648, "symmetry": "A2", "allowed_in": "Raman", "gruneisen_parameter": 0.89, "slope_cm-1_per_GPa": 6.6, "kinetic_energy_and_motion": "Al 64%, O 36%; stretches Al–O"}, {"frequency_cm-1": 663, "symmetry": "B1", "allowed_in": "Raman and infrared", "gruneisen_parameter": 0.72, "slope_cm-1_per_GPa": 5.5, "kinetic_energy_and_motion": "Al 64%, O 35%; stretches Al–O"}, {"frequency_cm-1": 790, "symmetry": "A1", "allowed_in": "Raman and infrared", "gruneisen_parameter": 0.73, "slope_cm-1_per_GPa": 6.7, "kinetic_energy_and_motion": "O 72%, Al 28%; stretches Al–O"}, {"frequency_cm-1": 794, "symmetry": "B1", "allowed_in": "Raman and infrared", "gruneisen_parameter": 0.75, "slope_cm-1_per_GPa": 6.9, "kinetic_energy_and_motion": "O 73%, Al 27%; stretches Al–O"}, {"frequency_cm-1": 798, "symmetry": "B2", "allowed_in": "Raman and infrared", "gruneisen_parameter": 0.76, "slope_cm-1_per_GPa": 7.0, "kinetic_energy_and_motion": "O 80%, Al 20%; stretches Al–O"}, {"frequency_cm-1": 817, "symmetry": "A2", "allowed_in": "Raman", "gruneisen_parameter": 0.62, "slope_cm-1_per_GPa": 5.9, "kinetic_energy_and_motion": "O 74%, Al 26%; stretches Al–O"}, {"frequency_cm-1": 820, "symmetry": "A1", "allowed_in": "Raman and infrared", "gruneisen_parameter": 0.65, "slope_cm-1_per_GPa": 6.1, "kinetic_energy_and_motion": "O 74%, Al 26%; stretches Al–O"}, {"frequency_cm-1": 825, "symmetry": "B2", "allowed_in": "Raman and infrared", "gruneisen_parameter": 0.48, "slope_cm-1_per_GPa": 4.5, "kinetic_energy_and_motion": "O 92%; stretches Al–O"}, {"frequency_cm-1": 852, "symmetry": "A2", "allowed_in": "Raman", "gruneisen_parameter": 0.64, "slope_cm-1_per_GPa": 6.3, "kinetic_energy_and_motion": "O 77%, Al 23%; stretches Al–O"}, {"frequency_cm-1": 876, "symmetry": "B1", "allowed_in": "Raman and infrared", "gruneisen_parameter": 0.53, "slope_cm-1_per_GPa": 5.4, "kinetic_energy_and_motion": "O 77%, Al 23%; stretches Al–O"}], "bulk_modulus_GPa": 87, "percent_change_of_axes_for_1_percent_of_volume": {"a": 0.42, "b": 0.15, "c": 0.43}}, "ground_state": {"method": "r²SCAN", "program": "dft", "energy_above_hull_meV_per_atom": 0, "magnetic_order": "none"}, "notes_on_the_results": {"notes": ["A separate calculation of its harmonic spectrum, by frozen waves, found no imaginary mode at its own wavevectors."]}, "run_times": {"this_property": ["r²SCAN relaxation in a fixed cell, 8 runs (16 atoms, 200 k-points): from 12 s (3 steps) to 17 s (4 steps) on 16 vCPUs (AMD EPYC), summing to 1.9 min.", "r²SCAN DFPT Γ-point phonons with their ground state, 3 runs (16 atoms, 54 k-points): 22 to 28 s each on 16 vCPUs (Intel Xeon), summing to 73 s.", "Together these used 49 vCPU-minutes."]}}